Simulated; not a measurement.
{"formula": "SrLa2Cu2O6", "space_group": "I4/mmm", "property": "refractive index and optical absorption", "method": {"name": "r²SCAN by independent particles, moved to HSE06's gap, without excitons, local fields, phonons or spin–orbit coupling", "program": "dft", "known_error": "We have no test on magnets, and in our tests on 54 other crystals with direct gaps over 1.2 eV, it missed the refractive index measured below the gap by 3% on average."}, "notes": ["The onsets share the error of HSE06's gap. In our tests on nine magnetic oxides of copper, HSE06's gap was always wider than the measured one, by 1.4 eV on average.", "The remaining notes are on the crystal's structure and ground state.", "r²SCAN can choose the wrong magnetic order, or give one to a crystal that really has none."], "caution": "Some of these results are doubtful; see the notes after them.", "values": {"refractive_index_at_long_wavelengths": 2.29, "electronic_permittivity": 5.25, "refractive_index_at_589_nm": 2.45, "refractive_index_at_589_nm_by_polarisation": {"across c": 2.61, "along c": 2.11}, "birefringence_at_long_wavelengths": 0.339, "birefringence_at_589_nm": 0.496, "abbe_number": 8.6, "onset_of_direct_absorption_at_1_per_μm_eV": 3.23, "onset_above_band_gap_eV": 0.37, "onset_of_direct_absorption_at_10_per_μm_eV": 3.26, "direct_absorption_at_589_nm_per_μm": 0, "efficiency_of_an_ideal_solar_cell_0.5_μm_thick_by_direct_absorption_percent": 2.3}, "structure": {"cell": {"a": 3.845, "c": 19.876}, "sites": [["Sr", "2a", 0, 0, 0], ["La", "4e", 0, 0, 0.177], ["Cu", "4e", 0, 0, 0.4111], ["O", "4e", 0, 0, 0.2939], ["O", "8g", 0, 0.5, 0.0884]], "relaxed_in": "r²SCAN", "starting_structure": "a calculated one from the Materials Project"}, "ground_state": {"method": "r²SCAN", "program": "dft", "energy_above_hull_meV_per_atom": 8, "magnetic_order": "antiferromagnetic"}, "notes_on_the_results": {"notes": ["Every transition is moved up by 2.20 eV, which makes the least direct gap 3.23 eV, as in HSE06. The band gap in HSE06 is 2.86 eV, and without phonons nothing is absorbed between the two.", "The transition across r²SCAN's least direct gap is weak: its Kane energy 2|p|²/m is 0.06 eV, as a mean over polarisations (0.04 across c and 0.10 along c). That is summed over the 2 transitions within about 0.03 eV of the lowest. No transition at that point up to 3.0 eV higher has a mean Kane energy of 1 eV. But absorption is strong just above that gap, so the transition across the least direct gap doesn't describe the edge.", "Up to 10 eV, the mean ε₂, smoothed, has peaks of 12 at 3.6 eV, 2.1 at 5.9 eV, 3.1 at 7.1 eV and 3.9 at 8.1 eV.", "Sunlight (AM1.5G) offers 2.7 mA/cm² above the band gap of 2.86 eV, of which a film 500 nm thick on a mirror, with no reflection at its front, absorbs 1.0 by direct transitions. With only the radiative loss of a perfect absorber with that gap, a film's efficiency would be 2.3%. With so indirect a gap a real film also absorbs with a phonon's help, as silicon does, and could be far more efficient. That is as uncertain as the absorption near the edge.", "The shift exceeds the gap that it corrects, so the strength of the absorption near the edge is uncertain. Where that absorption is strong, the index is uncertain too, even at long wavelengths. In a magnet one shift for all transitions is crude, and those within an ion's own shell, which colour many such crystals, are missing. r²SCAN misplaces the f levels of La, so the transitions from or to them are unreliable.", "The order of its spins splits polarisations that the given structure makes alike, so the spread of the onsets is unsure, and the birefringence may owe something to that order.", "The remaining notes are on the crystal's structure and ground state.", "Without a U, the gap in r²SCAN of a compound with moments on an open d shell can be several times too narrow."]}, "run_times": {"this_property": ["HSE06 single point with band energies (22 atoms, 32 k-points, bands at 4 k-points, spin-polarised): 73 s on 16 vCPUs (AMD EPYC).", "r²SCAN single point with independent-particle optics, 2 runs (22 atoms, 128 k-points, spin-polarised): 35 s (1 k-point for the optics, 87 empty bands) and 78 min (123 empty bands) on 16 vCPUs (AMD EPYC).", "Together these used 21 vCPU-hours."]}}